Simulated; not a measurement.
{"formula": "Cs2Li2CdF6", "space_group": "C2/m", "property": "band gap", "method": {"name": "HSE06, without phonons or spin–orbit coupling, but for the values that name the coupling", "program": "dft"}, "structure": {"cell": {"a": 10.686, "b": 6.147, "c": 6.677, "beta": 119.69}, "sites": [["Cs", "4i", 0.2225, 0, 0.6732], ["Li", "4i", 0.4162, 0, 0.2426], ["Cd", "2a", 0, 0, 0], ["F", "4i", 0.241, 0, 0.2078], ["F", "8j", 0.0004, 0.2525, 0.2416]], "relaxed_in": "r²SCAN", "starting_structure": "a calculated one from the Alexandria database"}, "values": {"band_gap_eV": 7.25, "gap_type": "direct", "valence_top_at": "Γ", "conduction_bottom_at": "Γ", "least_direct_gap_eV": 7.25, "band_gap_with_spin_orbit_eV": 7.24}, "ground_state": {"method": "r²SCAN", "program": "dft", "energy_above_hull_meV_per_atom": 64, "band_gap_eV": 5.94, "magnetic_order": "none"}, "notes_on_the_results": {"notes": ["The gap with spin–orbit coupling is HSE06's, less the 0.01 eV that the coupling takes from the gap in r²SCAN on this structure."], "on_the_method": {"known_error": "In our tests on 19 halides to which it gave over 6 eV, HSE06 was 2 eV narrower than the measured gap on average."}}, "run_times": {"this_property": ["HSE06 single point with band energies (11 atoms, 3×3×3 k-mesh, bands at 6 k-points): 15 s on 16 vCPUs (Intel Xeon).", "r²SCAN+SOC single point with band energies (11 atoms, 48 k-points, with a search for the band edges over many further k-points): 15 s on 16 vCPUs (Intel Xeon).", "Together these used 8.0 vCPU-minutes.", "Of these, the runs added for a study of the band edges with spin–orbit coupling (methods run: r²SCAN+SOC) used 4.0 vCPU-minutes.", "A calculation may also rest on runs that weren't added for it."]}}